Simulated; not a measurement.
{"formula": "V", "space_group": "Im-3m", "property": "the elastic constants, and the bulk, shear and Young's moduli", "method": {"name": "small strains, starting from the crystal as relaxed in PBE+D3", "program": "our DFT code", "run_in": "PBE+D3", "as_run": ["Our DFT code strained the relaxed crystal, in PBE+D3."], "in_general": "The cell is strained slightly along each independent direction, its atoms are relaxed, and the elastic constants are read from the stresses, in the ground state's own method and magnetic order. The moduli are Hill's means for a dense polycrystal at 0 K. They say how a perfect crystal gives at first, and nothing of when it yields or breaks. Our DFT code, VASP or ABINIT gives the forces and stresses, and our own scripts fit the constants to them. Outside our DFT code they also relax the atoms, and they correct VASP's stress for its cutoff."}, "notes": ["Our DFT code strained the relaxed crystal, in PBE+D3."], "values": {"bulk_modulus_in_GPa": 199, "shear_modulus_in_GPa": 39, "Young's_modulus_in_GPa": 109}, "structure": {"cell": {"a": 2.951}, "sites": [["V", "2a", 0, 0, 0]], "relaxed_in": "PBE+D3", "starting_structure": "a measured one from the Crystallography Open Database"}, "notes_on_the_results": {"notes": ["Elastic constants in GPa (atoms relaxed under strains of about 2%): C₁₁ = 297, C₁₂ = 151, C₄₄ = 24.4.", "A polycrystal, by Hill's mean: bulk modulus 199 GPa, shear modulus 38.5 GPa, Young's modulus 109 GPa, Poisson's ratio 0.41."]}, "run_times": {"this_calculation": ["Our DFT code, PBE+D3 relaxation in a fixed cell for the elastic constants, 2 runs (1 atom, 32×32×32 k-mesh, 1 step): 6 to 7 s each on 4 vCPUs (AMD EPYC)."]}}